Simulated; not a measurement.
{"material": "amorphous SiO₂/largely crystalline HfO₂ with an oxide layer of 50% V and 50% Y, at 3.6×10¹⁴ cations/cm²", "family": "thinner and thicker dipole layers between amorphous silica and largely crystalline hafnia", "design": {"dopant": "V", "codopant": "Y", "share": 50, "cations": 4}, "added_cations_1e14_per_cm2": {"V": 1.81, "Y": 1.81}, "method": "Learned potentials made this structure. NEP89 quenched the two films, and PET-MAD relaxed them, and then, with every mass set to 25 u, melted the middle of the stack at 5000 K, held it at 3200 K for 4.5 ps, cooled it to 1400 K in 9 ps and then to 100 K, and relaxed it. r²SCAN at 500 eV (PAW, Γ point, dipole correction) then relaxed it for up to 12 steps, towards 0.12 eV/Å. Atoms tagged 0 stayed where the potentials put them, and those tagged 2 moved as one body. The undoped stacks' and crystalline oxides' values were calculated beforehand in the DFT code, with the same PAW files. A threshold shift is the vacuum step of a blank, which is the same stack with a layer of HfO₂, less this stack's. The blank's layer has as many cations as this one. What HSE06 adds to the blank is taken from a blank with eight. No cell was tested for whether bonds still join the silica to the hafnia.", "check_against_measurements": "At this dose the method failed its check. With La, Al and Y, mean shifts from the blank were 0.165 V off, where predicting no shift gives 0.166, though the three came out in the measured order. From the stack with no layer, which wasn't the check's zero, they were 0.05 V off. The measured values were interpolated or scaled from other doses, and the other elements and quantities are unchecked at this one. No measured shift was compared for V. Measured with Y alone, in other stacks: −0.14 V for 0.1 nm of its oxide, and −0.22 V for 0.7 nm (Zheng et al., IEEE Transactions on Electron Devices, 2022).", "limits": "There is no silicon channel, gate metal or fixed charge, and the layer was put at the interface by hand. The potentials have no explicit long-range electrostatics. PET-MAD's energies favour large dipoles more than r²SCAN's do, so it probably exaggerates differences between layers. The slab's free faces can set its gap. The melt's height is fixed by an assumed volume for each oxide, which the added thickness mostly repeats.", "note": "This is one small glass. Its step scatters from glass to glass by 0.6 to 1.2 V, depending on the layer, so only the mean of many is a prediction. A state's shares are as the DFT code divides it among the atoms, and another division would give other shares.", "zero_of_the_shifts": "The blank only adds HfO₂ to HfO₂, which should shift nothing, yet its vacuum step lies 0.21 ± 0.05 V from that of the stack with no layer, for an unknown cause. So the zero of these shifts is unsure by about that much, and those from the blank were mostly more negative than the measured ones. This layer's mean shift is negative from the blank and positive from the stack with no layer, so the calculation doesn't show which way it moves a threshold.", "threshold_shift_of_all_cells_V": {"mean": -0.202, "standard_error": 0.075, "cells": 128, "mean_from_the_stack_with_no_layer": 0.011}, "r2SCAN": {"vacuum_step_hafnia_less_silica_eV": -2.027, "slab_gap_eV": 2.765, "highest_filled_state_shares": {"Si": 0.01, "O": 0.95, "Hf": 0.04, "V": 0.0, "Y": 0.01}, "lowest_empty_state_shares": {"Si": 0.0, "O": 0.26, "Hf": 0.02, "V": 0.71, "Y": 0.0}, "threshold_shift_V": 0.795, "largest_force_left_eV_per_angstrom": 0.25, "dopants": {"V": {"effective_coordination_number": 3.6, "oxygen_bond_angstrom": 1.722, "share_of_its_oxygens_on_Si": 0.25, "share_of_its_oxygens_on_Hf": 0.38}, "Y": {"effective_coordination_number": 5.67, "oxygen_bond_angstrom": 2.294, "share_of_its_oxygens_on_Si": 0.17, "share_of_its_oxygens_on_Hf": 0.75}}, "Si_O_Si_bridges": 45, "oxygens_on_one_Si": 6, "O_O_bonds": 0}, "structure_from_the_learned_potentials": {"cell_angstrom": [10.5, 10.5, 28.0], "elements": "Si Si O O Si O Si O Si Si O O O O O O Si O O Si O O Si O O O O O Si O O O O Si O O Si Si O O Si O Si Si O O Si Si O O O O O O Si O O O O O O O Si O O Si O Si Si O O Si O O O Hf Hf O Hf Hf O Hf Hf O O O O O O Hf O O O O O O O O O Hf Hf O O O Hf Hf O O O Hf O O O O Hf O Hf O O Hf Hf O Hf Hf Hf Hf O O O O O Hf O Hf O O O O O Hf O O O Hf O O O V V O O O O Y O Y", "tags": "101011110001111000100001101100000001100111100011101010011100011000010001112212221112122122111221222121121112122221211122121121211122221121211122111111111111", "positions_angstrom": [[10.09, 2.056, 12.349], [3.743, 7.962, 6.187], [0.546, 6.269, 12.575], [6.683, 7.696, 8.082], [9.719, 5.958, 11.706], [1.23, 7.906, 9.456], [5.556, 9.408, 12.096], [2.7, 5.608, 9.221], [7.82, 4.75, 7.24], [2.595, 2.684, 7.516], [5.491, 1.182, 6.353], [1.402, 8.823, 12.273], [5.939, 5.634, 15.266], [5.119, 0.341, 12.843], [5.56, 9.774, 10.488], [7.615, 5.301, 8.758], [2.109, 6.927, 8.496], [10.08, 1.79, 8.353], [6.662, 7.002, 10.471], [6.416, 6.373, 8.966], [4.412, 10.348, 8.315], [3.906, 3.559, 7.836], [4.159, 0.345, 6.779], [9.026, 8.609, 10.497], [7.117, 9.016, 12.272], [9.396, 4.462, 7.077], [4.142, 2.83, 12.706], [4.335, 1.481, 10.537], [6.806, 7.455, 6.47], [1.114, 6.364, 7.364], [6.284, 1.548, 8.85], [2.072, 2.208, 8.953], [2.573, 7.153, 5.335], [4.028, 4.717, 8.957], [5.128, 5.672, 8.304], [0.168, 2.473, 10.865], [10.088, 7.797, 9.541], [6.64, 1.864, 7.284], [7.368, 5.939, 6.215], [4.372, 5.19, 13.217], [1.238, 10.354, 11.812], [9.128, 4.472, 11.821], [7.973, 3.732, 12.705], [9.496, 8.738, 6.542], [3.752, 9.564, 5.887], [1.523, 3.654, 6.843], [4.009, 1.325, 12.116], [0.679, 1.634, 9.576], [4.516, 4.348, 10.483], [0.493, 5.216, 5.147], [8.512, 6.857, 12.32], [6.892, 3.44, 7.007], [2.548, 0.7, 12.297], [9.544, 8.254, 8.103], [1.056, 6.641, 5.772], [9.928, 6.275, 10.12], [6.48, 3.98, 12.177], [1.005, 0.142, 10.196], [3.296, 7.754, 7.751], [2.926, 1.389, 6.626], [8.011, 1.134, 6.887], [10.461, 0.498, 12.569], [4.872, 4.18, 12.059], [10.473, 7.84, 5.59], [5.292, 7.533, 5.854], [9.605, 1.288, 6.859], [10.063, 10.273, 6.477], [5.196, 0.532, 9.547], [0.107, 3.94, 6.139], [7.954, 8.522, 6.0], [10.096, 2.412, 5.75], [7.788, 7.899, 11.33], [0.471, 9.247, 19.216], [5.942, 9.244, 19.134], [1.867, 4.035, 21.036], [8.587, 0.534, 22.418], [1.622, 5.816, 16.888], [4.585, 7.539, 20.842], [3.34, 0.536, 22.427], [6.001, 2.285, 21.317], [5.417, 7.653, 16.997], [9.754, 7.655, 18.573], [9.964, 0.587, 18.683], [9.838, 4.038, 20.832], [3.391, 1.958, 18.383], [9.836, 0.537, 20.836], [4.636, 2.289, 22.794], [2.753, 7.183, 17.838], [4.586, 0.54, 20.84], [0.754, 5.786, 21.318], [0.284, 2.922, 13.548], [7.892, 7.281, 17.704], [5.416, 2.044, 15.021], [9.835, 7.537, 20.833], [1.866, 7.538, 21.037], [0.535, 5.739, 15.132], [9.884, 2.288, 22.792], [7.444, 9.287, 22.841], [7.443, 5.782, 22.847], [6.539, 5.692, 17.138], [6.001, 9.286, 21.32], [3.759, 10.354, 15.652], [2.294, 7.964, 14.818], [2.193, 2.286, 22.853], [6.963, 9.084, 17.191], [4.772, 0.582, 18.771], [3.449, 9.573, 18.442], [2.194, 9.286, 22.852], [0.65, 2.351, 19.184], [3.338, 7.536, 22.429], [7.116, 0.536, 21.026], [4.586, 4.043, 20.842], [1.866, 0.536, 21.039], [3.244, 5.574, 15.685], [0.753, 2.286, 21.321], [5.708, 2.347, 19.293], [4.382, 3.993, 15.114], [2.492, 4.349, 18.1], [9.885, 9.282, 22.792], [8.59, 7.532, 22.419], [9.532, 3.82, 18.678], [7.442, 2.283, 22.841], [1.809, 2.45, 17.276], [4.376, 7.741, 18.725], [0.752, 9.285, 21.321], [10.089, 4.099, 14.932], [7.116, 4.036, 21.027], [10.219, 8.412, 14.307], [4.637, 8.264, 12.686], [0.839, 0.648, 17.122], [7.112, 7.534, 21.034], [3.338, 4.036, 22.428], [9.885, 5.783, 22.789], [8.589, 4.033, 22.417], [8.739, 9.654, 17.927], [0.147, 3.694, 16.867], [4.636, 5.787, 22.804], [0.103, 5.778, 18.983], [2.193, 5.786, 22.848], [4.346, 3.834, 18.759], [6.453, 9.53, 15.227], [8.131, 4.634, 17.591], [4.638, 9.288, 22.798], [5.999, 5.784, 21.325], [5.237, 3.997, 17.029], [8.653, 2.052, 18.619], [8.462, 2.19, 12.47], [5.311, 0.401, 15.41], [0.966, 7.717, 13.647], [5.932, 0.453, 17.14], [2.748, 2.939, 15.639], [8.241, 4.161, 14.253], [5.402, 5.778, 19.02], [1.935, 9.182, 16.838], [0.396, 7.584, 17.016], [4.467, 7.145, 14.502]]}, "structure_after_r2SCAN": {"cell_angstrom": [10.5, 10.5, 28.0], "elements": "Si Si O O Si O Si O Si Si O O O O O O Si O O Si O O Si O O O O O Si O O O O Si O O Si Si O O Si O Si Si O O Si Si O O O O O O Si O O O O O O O Si O O Si O Si Si O O Si O O O Hf Hf O Hf Hf O Hf Hf O O O O O O Hf O O O O O O O O O Hf Hf O O O Hf Hf O O O Hf O O O O Hf O Hf O O Hf Hf O Hf Hf Hf Hf O O O O O Hf O Hf O O O O O Hf O O O Hf O O O V V O O O O Y O Y", "tags": "101011110001111000100001101100000001100111100011101010011100011000010001112212221112122122111221222121121112122221211122121121211122221121211122111111111111", "positions_angstrom": [[10.086, 1.892, 12.367], [3.743, 7.962, 6.187], [0.558, 6.092, 12.311], [6.683, 7.696, 8.082], [9.696, 5.763, 11.498], [1.227, 7.884, 9.462], [5.609, 9.277, 11.999], [2.713, 5.621, 9.228], [7.82, 4.75, 7.24], [2.595, 2.684, 7.516], [5.491, 1.182, 6.353], [1.401, 8.664, 12.137], [6.035, 5.553, 14.967], [5.144, 0.192, 12.804], [5.678, 9.734, 10.431], [7.615, 5.301, 8.758], [2.109, 6.927, 8.496], [10.08, 1.79, 8.353], [6.636, 6.967, 10.474], [6.416, 6.373, 8.966], [4.412, 10.348, 8.315], [3.906, 3.559, 7.836], [4.159, 0.345, 6.779], [9.067, 8.511, 10.526], [7.148, 8.876, 12.271], [9.396, 4.462, 7.077], [4.155, 2.686, 12.665], [4.331, 1.359, 10.529], [6.806, 7.455, 6.47], [1.114, 6.364, 7.364], [6.284, 1.548, 8.85], [2.072, 2.208, 8.953], [2.573, 7.153, 5.335], [4.028, 4.717, 8.957], [5.128, 5.672, 8.304], [0.274, 2.367, 10.935], [10.095, 7.741, 9.507], [6.64, 1.864, 7.284], [7.368, 5.939, 6.215], [4.525, 5.046, 13.0], [1.245, 10.217, 11.742], [9.084, 4.286, 11.515], [7.946, 3.502, 12.381], [9.496, 8.738, 6.542], [3.752, 9.564, 5.887], [1.523, 3.654, 6.843], [4.003, 1.165, 12.088], [0.696, 1.595, 9.572], [4.42, 4.171, 10.398], [0.493, 5.216, 5.147], [8.522, 6.639, 12.218], [6.892, 3.44, 7.007], [2.568, 0.517, 12.286], [9.544, 8.254, 8.103], [1.056, 6.641, 5.772], [9.895, 6.184, 9.941], [6.469, 3.626, 11.774], [1.014, 0.072, 10.141], [3.296, 7.754, 7.751], [2.926, 1.389, 6.626], [8.011, 1.134, 6.887], [10.507, 0.343, 12.569], [4.909, 3.968, 11.889], [10.473, 7.84, 5.59], [5.292, 7.533, 5.854], [9.605, 1.288, 6.859], [10.063, 10.273, 6.477], [5.246, 0.488, 9.525], [0.107, 3.94, 6.139], [7.954, 8.522, 6.0], [10.096, 2.412, 5.75], [7.826, 7.776, 11.32], [0.468, 9.118, 18.844], [5.939, 9.061, 18.779], [1.824, 3.876, 20.658], [8.543, 0.375, 22.04], [1.654, 5.637, 16.475], [4.542, 7.381, 20.464], [3.297, 0.377, 22.049], [5.958, 2.127, 20.939], [5.428, 7.448, 16.646], [9.751, 7.514, 18.229], [9.934, 0.443, 18.285], [9.794, 3.879, 20.454], [3.399, 1.79, 18.039], [9.793, 0.378, 20.458], [4.593, 2.13, 22.416], [2.759, 6.985, 17.489], [4.542, 0.381, 20.462], [0.71, 5.627, 20.94], [0.021, 2.773, 13.657], [7.893, 7.079, 17.428], [5.535, 1.885, 14.786], [9.792, 7.378, 20.454], [1.823, 7.379, 20.659], [0.38, 5.602, 14.836], [9.841, 2.13, 22.414], [7.401, 9.128, 22.463], [7.4, 5.623, 22.468], [6.633, 5.502, 16.771], [5.958, 9.127, 20.942], [3.798, 10.222, 15.364], [2.259, 7.707, 14.624], [2.15, 2.127, 22.475], [6.958, 8.895, 16.854], [4.777, 0.409, 18.382], [3.463, 9.385, 18.081], [2.151, 9.128, 22.474], [0.627, 2.216, 18.815], [3.295, 7.377, 22.051], [7.072, 0.377, 20.648], [4.543, 3.885, 20.464], [1.822, 0.377, 20.661], [3.278, 5.339, 15.324], [0.71, 2.127, 20.943], [5.715, 2.17, 18.921], [4.464, 3.783, 14.801], [2.556, 4.183, 17.723], [9.842, 9.123, 22.414], [8.546, 7.374, 22.04], [9.629, 3.678, 18.284], [7.399, 2.125, 22.463], [1.856, 2.272, 16.879], [4.374, 7.552, 18.355], [0.709, 9.126, 20.942], [9.705, 4.098, 14.909], [7.073, 3.877, 20.649], [10.161, 8.198, 14.064], [4.615, 8.155, 12.484], [0.829, 0.498, 16.768], [7.069, 7.375, 20.656], [3.295, 3.877, 22.05], [9.841, 5.624, 22.411], [8.546, 3.874, 22.039], [8.742, 9.478, 17.562], [0.325, 3.625, 16.584], [4.592, 5.628, 22.426], [0.071, 5.62, 18.689], [2.149, 5.628, 22.47], [4.373, 3.675, 18.39], [6.454, 9.313, 14.908], [8.414, 4.466, 16.77], [4.594, 9.13, 22.42], [5.955, 5.625, 20.947], [5.347, 3.841, 16.695], [8.675, 1.961, 18.153], [8.456, 1.964, 12.246], [5.35, 0.224, 15.048], [0.918, 7.492, 13.433], [5.992, 0.255, 16.805], [2.885, 2.67, 15.302], [8.013, 4.013, 13.899], [5.459, 5.597, 18.691], [1.908, 9.012, 16.531], [0.396, 7.408, 16.705], [4.494, 6.998, 14.278]]}, "run_times": ["melt and quench of 2 cells with the learned potential PET-MAD, 64 runs (156 atoms): 1,928 to 7,287 s each on 4 vCPUs (AMD EPYC, Intel Xeon).", "r²SCAN relaxation, 128 runs (156 atoms): 80 to 894 s each on 16 vCPUs (AMD EPYC, Intel Xeon).", "HSE06 single point, 4 runs (156 atoms): 507 to 569 s each on 16 vCPUs (AMD EPYC)."]}